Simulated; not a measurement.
{"formula": "LaIr2B2N", "space_group": "I4/mmm", "property": "orbital make-up of the electronic states", "method": {"name": "r²SCAN, with Löwdin's projections of the states", "program": "our DFT code", "known_error": "In our tests on 61 crystals, our DFT code and VASP agreed within 0.05 eV on a centre and 1 point on a share nine times in ten, but another choice of orbitals often changes a share by 10 to 60% of itself, and typically moves a centre by 0.1 eV, or by 0.3 for an early metal's d and 0.7 for a metal's p."}, "notes": ["Our DFT code projects the states on free atoms' orbitals, made orthogonal by Löwdin's method, and our own script averages over energy, so counts and shares are approximate.", "A shell's centre is the mean energy of the middle 80% of its filled states, over all its element's atoms, and its marks are the means around their 10% and 90% points. Its count includes its share of the bonds, so a formally empty shell has one too.", "Energies are from the Fermi level, and states are counted down to −12 eV. A shell may have gaps between its marks, so its centre is a mean and needn't be a level. Weight in a distant band can pull a mark far out, and the centre too.", "Densities of states are of both spins, and are converged to about 5%, except beside narrow peaks and in dips. Those at the Fermi level are averaged over about 0.1 eV, so beside a steep edge they take in its tail.", "The rest of the states lies in shells that aren't named, such as most elements' outer s, or in no orbital, as between the atoms. Most metals' empty p shells aren't projected on, so their neighbours' counts and shares take in part of that weight.", "The d shell of La is wide enough to take in part of the neighbours' states, so its weight in the filled states and at the Fermi level can be too high.", "The f shell of La is empty in the free atom, so its count is mixed in from other states, and its weight in the filled states and at the Fermi level depends much on the projection.", "These states are calculated without spin–orbit coupling, which would split Ir 5d."], "caution": "Some of these results are doubtful; see the notes after them.", "values": {"filled_shells": {"La 5d": {"electrons_per_atom": 1.7, "centre_eV": -3.59, "lower_mark_eV": -7.8, "upper_mark_eV": -0.9}, "La 4f": {"electrons_per_atom": 0.2, "centre_eV": -2.59, "lower_mark_eV": -6.0, "upper_mark_eV": -0.8}, "Ir 5d": {"electrons_per_atom": 7.9, "centre_eV": -3.26, "lower_mark_eV": -6.5, "upper_mark_eV": -1.2}, "B 2p": {"electrons_per_atom": 2.2, "centre_eV": -5.28, "lower_mark_eV": -7.7, "upper_mark_eV": -1.7}, "N 2p": {"electrons_per_atom": 4.1, "centre_eV": -5.25, "lower_mark_eV": -10.5, "upper_mark_eV": -1.7}}, "states_at_the_fermi_level_per_eV_per_atom": 0.16, "mean_states_per_eV_per_atom_in_ranges_from_the_fermi_level": {"−1.5 to 0 eV": 0.39, "−0.3 to 0 eV": 0.18, "0 to 0.3 eV": 0.13, "0 to 1.5 eV": 0.26}, "shares_at_the_fermi_level_percent": {"Ir 5d": 35, "La 5d": 25, "B 2p": 19, "N 2p": 7, "La 4f": 4, "the rest": 10}, "states_at_the_fermi_level_per_eV_per_atom_of_its_element": {"La 5d": 0.24, "La 4f": 0.035, "Ir 5d": 0.17, "B 2p": 0.091, "N 2p": 0.074}}, "structure": {"cell": {"a": 3.898, "c": 10.108}, "sites": [["La", "2a", 0, 0, 0], ["Ir", "4d", 0, 0.5, 0.25], ["B", "4e", 0, 0, 0.3537], ["N", "2b", 0, 0, 0.5]], "relaxed_in": "r²SCAN", "starting_structure": "a calculated one, made by putting other elements into a structure from the Materials Project or the Crystallography Open Database and relaxing it with the learned potential PET-OMat"}, "ground_state": {"method": "r²SCAN", "program": "our DFT code", "energy_above_hull_meV_per_atom": 0, "magnetic_order": "none"}, "notes_on_the_results": {"notes": ["What a shell has below the lowest energy that is counted, as in the 2s bands of N, O and F, is left out, so its count can be short. That limit may run through a band here, so the marks and centres of N 2p may depend on it.", "Within 1.5 eV of the Fermi level the density of states, per eV and atom and averaged over about 0.1 eV, is highest (0.68) at the lower end of that range. Within 1.5 eV of the Fermi level it is lowest (0.11) at +0.30 eV."]}, "run_times": {"this_property": ["Our DFT code, r²SCAN single point with density of states (6 atoms, 10×10×10 k-mesh, 18×18×18 k-mesh for the density of states): 10 s on 16 vCPUs (AMD EPYC)."]}}